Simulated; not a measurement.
{"formula": "MnP4O11", "space_group": "P2_1/c", "property": "band gap and magnetic moments under pressure", "method": {"name": "r²SCAN+U (U = 1.7 eV on Mn), from cells of slightly less and more volume with the shape and atoms relaxed, at 0 K", "program": "dft", "known_error": "In our tests of r²SCAN on nine mostly stiff crystals without moments, the gap's dE/d ln V was on average 1.0 eV from the measured one and its dE/dP 7 meV per GPa, though a soft crystal's error per GPa can be many times that, and those tests say nothing of a magnet's slopes."}, "notes": ["The remaining notes are on the crystal's structure and ground state.", "In our tests on oxides of divalent Mn or Ni, the gap in r²SCAN with a U was mostly too narrow, by up to 1.8 eV.", "r²SCAN+U can choose the wrong magnetic order, or give one to a crystal that really has none."], "caution": "Some of these results are doubtful; see the notes after them.", "structure": {"cell": {"a": 5.497, "b": 22.481, "c": 7.554, "beta": 109.76}, "sites": [["Mn", "4e", 0.003, 0.1133, 0.3707], ["P", "4e", 0.312, 0.0721, 0.8178], ["P", "4e", 0.3346, 0.679, 0.5546], ["P", "4e", 0.4003, 0.6962, 0.9634], ["P", "4e", 0.4033, 0.0335, 0.2057], ["O", "4e", 0.0857, 0.0745, 0.6475], ["O", "4e", 0.1047, 0.656, 0.4088], ["O", "4e", 0.1927, 0.6835, 0.0402], ["O", "4e", 0.2253, 0.0427, 0.3106], ["O", "4e", 0.2384, 0.0458, 0.9841], ["O", "4e", 0.2717, 0.6956, 0.7348], ["O", "4e", 0.3432, 0.5629, 0.2504], ["O", "4e", 0.3545, 0.1633, 0.4829], ["O", "4e", 0.4236, 0.1362, 0.8844], ["O", "4e", 0.4439, 0.5383, 0.6943], ["O", "4e", 0.4706, 0.7335, 0.4979]], "relaxed_in": "r²SCAN+U (U = 1.7 eV on Mn)", "starting_structure": "a calculated one from the Materials Project"}, "values": {"gap_slope_with_pressure_meV_per_GPa": null, "gap_slope_with_log_volume_eV": null, "least_direct_gap_slope_with_log_volume_eV": null, "log_moment_slope_with_log_volume": 0.0, "hydrostatic_bulk_modulus_GPa": 33.0}, "ground_state": {"method": "r²SCAN+U", "program": "dft", "energy_above_hull_meV_per_atom": 0, "band_gap_eV": 4.2, "magnetic_order": "ferromagnetic", "kind_of_order_is_decided_in_this_method": false}, "notes_on_the_results": {"notes": ["With 2% less and more volume (steps of 0.02 in ln V), and the shape and atoms relaxed, in the same magnetic order, the pressure changes by +0.65 and −0.67 GPa, which is a bulk modulus of 33.0 GPa. Each 1% of volume changes a by 0.67%, b by 0.11% and c by 0.40%, and the angles too.", "The r²SCAN+U gap changes by −51 meV when squeezed and by +71 meV when stretched. Those make no single slope. The squeezed side alone gives a dE/d ln V of 2.54 eV and the stretched side 3.53, and neither counts as a result.", "The least direct gap changes by −50 meV when squeezed and by +68 meV when stretched. Those make no single slope. The squeezed side alone gives a dE/d ln V of 2.50 eV and the stretched side 3.38, and neither counts as a result.", "The integral of the spin density's size, which is 0.31 μB per atom, changes by 0.00% when squeezed and by 0.00% when stretched, so d ln m/d ln V is 0.00. The net moment doesn't change.", "Its elastic constants didn't settle whether the structure is mechanically stable, and these results are for it with its symmetry kept.", "The remaining notes are on the crystal's structure and ground state.", "The magnetic order is undecided, since the lowest states are too close to rank with confidence.", "The gap depends on the order: in r²SCAN+U and on the same k-points, another state, with opposed spins and no net moment, has a gap that is 0.10 eV wider."]}, "run_times": {"this_property": ["r²SCAN+U relaxation in a fixed cell, 9 runs (64 atoms, 60 k-points, spin-polarised): from 2.8 min (4 steps) to 4.2 min (8 steps) on 16 vCPUs (AMD EPYC), summing to 32 min.", "r²SCAN+U single point with band energies, 3 runs (64 atoms, 60 k-points, spin-polarised): from 1.8 min to 1.9 min (both of those: bands at 44 k-points) on 16 vCPUs (AMD EPYC), summing to 5.6 min.", "Together these used 10 vCPU-hours."]}}